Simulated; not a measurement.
{"title": "F₂ breaking the Ge–Ge dimer bond of (*Ge)₂(*GeH)GeF, on Ge(100)-(2×1), with one H on each dimer atom", "sort": "cleavage of a dimer bond", "process": "chemical etching, by neutral molecules or atoms in a vacuum, with no ions, light or solvent", "equation": "(*Ge)₂(*GeH)GeF + F₂(g) → (*Ge)₂GeF₂ + *GeHF", "notation": "A star marks an atom that is bound to the rest of the solid, a dot a dangling bond, and (g) one molecule or atom in the gas.", "surface": "Ge(100)-(2×1), with one H on each dimer atom. On the reacting Ge atom, F took the place of H.", "molecules": ["F₂, fluorine"], "series": [{"series": "A molecule breaks one of a surface atom's bonds (the proton's relay: none; the surface: Ge(100)-(2×1), with one H on each dimer atom; the site: 1; the bond: to *GeH (a dimer bond); the atom's end groups: F; the atom's bonds to the solid: 3)", "what_changes": "the etchant", "here": "F₂"}, {"series": "A molecule breaks one of a surface atom's bonds (the etchant: F₂; the proton's relay: none; the surface: Ge(100)-(2×1), with one H on each dimer atom; the site: 1; the atom's end groups: F; the atom's bonds to the solid: 3; the kind of bond: one to the solid)", "what_changes": "the bond", "here": "to *GeH (a dimer bond)"}, {"series": "A molecule breaks one of a surface atom's bonds (the etchant: F₂; the proton's relay: none; the surface: Ge(100)-(2×1), with one H on each dimer atom; the site: 1; the bond: to *GeH (a dimer bond); the atom's bonds to the solid: 3)", "what_changes": "the atom's end groups", "here": "F"}, {"series": "A molecule breaks one of a surface atom's bonds (the etchant: F₂; the proton's relay: none; the atom's end groups: F; the atom's bonds to the solid: 3; the kind of bond: one to the solid)", "what_changes": "the surface and its site, and where an atom has unlike bonds the one that breaks", "here": "Ge(100)-(2×1), with one H on each dimer atom; site 1; (*Ge)₂(*GeH)GeF; bond to *GeH (a dimer bond)"}, {"series": "A molecule breaks one of a surface atom's bonds (the etchant: F₂; the proton's relay: none; the surface: Ge(100)-(2×1), with one H on each dimer atom; the site: 1; the atom's end groups at first: F; the kind of bond: one to the solid; the earlier steps' gas: HF)", "what_changes": "the number of earlier steps on that atom, and where an atom has unlike bonds the one that breaks", "here": "0, (*Ge)₂(*GeH)GeF, bond to *GeH (a dimer bond)"}, {"series": "A molecule breaks one of a surface atom's bonds (the etchant: X₂; the proton's relay: none; the surface: Ge(100)-(2×1), with one H on each dimer atom; the site: 1; the bond: to *GeH (a dimer bond); the atom's end groups: X; the atom's bonds to the solid: 3)", "what_changes": "the halogen X", "here": "F"}], "method": {"slab": "The slab was cut from the bulk crystal, with 7 atomic layers and an H-capped back. The lowest 2 layers and their H are held. For this record DFT relaxed all but the 32 held atoms of the slab's 80 (Ge₅₆H₂₃F), in a periodic cell of 11.31 by 11.31 Å at 90° (1.28 nm²) that is 27.5 Å high. The cell's sides and the held atoms' places were set beforehand, with our DFT code, another plane-wave PAW code.", "dft": "Plane-wave PAW DFT in VASP 6.6.1, with a cutoff of 500 eV, a 2×2 mesh of k-points shifted from Γ by 0.5 and 0.5 of a step, Gaussian smearing of 0.01 eV and a dipole correction. Each gas is one molecule in a box, at the same cutoff. The PAW datasets are VASP's F_GW_new, Ge_GW, Ge_d and H_GW, whose projectors are applied in real space on slabs. Of an element's two, the one with the d shell as valence is for its atoms in the bonds that the search named, those that leave, those bound to N, O or F before the step, and a gas's. Structures were converged on r²SCAN+rVV10's own forces, to 0.03 eV/Å unless a doubt says otherwise, by our optimiser, in which a learned potential only chooses the next point. Each energy is then a single point from a fresh start, with its total moment held at a whole number. Where a closed shell on a slab had orbitals that polarise easily, or a narrow gap, a start with opposed moments was tried too, and a triplet if that won, if the gap was narrow or, in r²SCAN+rVV10, if one atom had filled and empty levels close together. A molecule with a small gap was tried at other total moments. Other methods began from r²SCAN+rVV10's moments, and on a slab kept an open shell's total. The lowest state is given, and that search can miss a lower one. The values in HSE06-D3(BJ), rev-vdW-DF2 and RPBE are such single points on r²SCAN+rVV10's structures, and not those methods' own minima or saddles. RPBE has no dispersion term, so can put a state that dispersion binds, as it does a large adsorbed molecule, far too high. Short launches in RPBE start each run, seed its spins, and print the charges of r²SCAN+rVV10's orbitals, which they then hold still. Their energies and forces, of which VASP can warn, aren't used. HSE06's exact exchange is on VASP's coarser grid (PRECFOCK = Fast), which by an estimate puts about 1% of such cases off by 0.02 to 0.05 eV, or over 10% of a small value.", "search": "Paths were searched with the potential PET-MAD (PET-MAD-S 1.6, learned from r²SCAN without spin), with D3(BJ) added. From 1 choice of reacting atoms it relaxed 80 poses with the bonds half made, tried to climb from 16 of them to saddles, and drove the bonds from 26 other starts, and found 1 path. One of the lowest paths was then tried in DFT. A path, or another reaction altogether, may exist. Beside those counts, a second search from 40 new starts, with another learned potential, offered DFT no further path. Paths that begin after some other reaction were refused. That was so for 12 of the first search's tries, so another reaction may come first. Products with no other broken bond were also sought from every side of the bond. In a further try DFT led the etchant to the bond along 1 open line, which PET-MAD had helped to choose. On a line, one of the etchant's atoms was held near points 0.2 Å apart while the rest relaxed roughly, and was then let go. Saddles were sought freely from the humps of any line that ended as asked. Of 1 start, 1 gave the step's new bonds with no other change, and none took the etchant to another atom or bond. That gave no whole path that could be used.", "zero_point_terms": "They are harmonic, from the vibrations of 10 atoms at and around the reacting bonds, with all the others held. DFT's are from central differences of 0.03 Å, which soften the turning of an X–H, so that a free H₂'s or HF's reads up to about 200i cm⁻¹. "}, "known_errors": ["Where 17 saddles from the same search were set against experiments, mostly for small molecules on silicon and metals, r²SCAN+rVV10's energy from the gas was off by 0.38 eV on average (70% of their mean size), and too low in 16. Against seven measured activation energies of eliminations from silanes, halodisilanes and germanes in the gas, r²SCAN+rVV10 with zero-point terms was off by 0.18 eV on average (8%), and missed our mark on the changes between like reactions (0.28 eV off, or about 100% of their mean size). On those molecules ωB97M-V (7%) and CCSD(T) (5%) met our marks. The highest step of one atom's removal didn't predict the measured activation energies of eight whole etches of Si and SiO₂, and missed our mark. Three of those, all by halogens or their atoms, had a stage for which no path to a stable product was found, and the other five were off by 0.8 eV on average (about 80%). These checks, and any counts of repeated searches, are from calculations in our DFT code, another code. The quickest 26 of 28 steps that were searched afresh in both codes had the same sort of outcome, though in one a search found only a part of the path. Their r²SCAN+rVV10 barriers and other energies differed by a mean 0.018 eV (under 2%), and by at most 0.05 eV but for two reaction energies (0.13 and 0.28 eV), whose searches probably found different products. The other 2 weren't compared.", "In a random 44 steps with a whole barrier, a harder search from another seed moved that by a mean 0.04 eV (3%), and lowered no highest saddle by over 0.05 eV, but in two it found only a barrier 0.3 or 0.5 eV (5 or 48%) higher. Of eight with a partial or stray path, it lowered one by 1.05 eV (75% of those barriers' mean). Of 11 with no barrier, it gave a saddle in one. ", "Energies are electronic ones, extrapolated to no smearing, with no zero-point, thermal or entropy terms and no spin–orbit coupling. They hold for this slab and coverage, and the slab's size wasn't varied for this case."], "doubts": ["In this step both of the molecule's halves form new bonds. A step in which one atom is taken and the rest escapes as a radical wasn't searched, and may be easier."], "reacting_bonds": {"mechanism_searched": "The reacting Ge atom gains F, and the Ge atom from which it parts gains F.", "where_the_product's_search_began": "directly", "bonds_to_form": ["Ge49–F81", "Ge52–F82"], "bonds_to_break": ["F81–F82", "Ge49–Ge52"]}, "outcome": "No path for this step was found, so the barrier is unknown. The search ended thus: “The etchant had already reacted where the path began.” The product is the lowest that a separate search with the potential found, relaxed by DFT. One line along which DFT led the etchant did end with the step's bonds made and parted, though it gave no saddle that leads there. In r²SCAN+rVV10 its rough points rose by up to 0.14 eV, and its top lay at +0.02 eV from the reactants apart. So from that line's start the barrier is probably no higher than that rise.", "values": [{"quantity": "barrier", "definition": "No path was found.", "eV": null}, {"quantity": "reaction energy", "definition": "The energy of the surface after the step less that of the reactants apart. It's negative where the step releases energy.", "eV": {"r²SCAN+rVV10": -6.67, "HSE06-D3(BJ)": -6.44, "rev-vdW-DF2": -6.29, "RPBE": -5.65}, "agreement": "The slab's 3 methods with dispersion agree on the sign, and span 0.38 eV, or 6% of r²SCAN+rVV10's value. RPBE, without dispersion, has the same sign as r²SCAN+rVV10.", "zero_point_term_to_add_eV": {"r²SCAN+rVV10": 0.05}}], "states": {"about": "All of these are r²SCAN+rVV10's, unless a key names another method. An atom's number is its place in the cell, and a bonded neighbour is any atom within about 1.3 times the sum of the covalent radii, which at a saddle can be a mere contact. Energies count from the surface before the step, with any arriving gas far away. Stiff vibrations are the harmonic ones above 1300 cm⁻¹, of the atoms around the reacting bonds alone. A slab's gap and edges are those of the whole thin slab at its k-points, surface states and underside included, so they aren't the material's own. Those points omit Γ, so they can overstate even the slab's gap, and serve only to compare states. Where a molecule has no bound empty level, its LUMO is a state of its box. The dipole is the whole cell's, and is positive where its positive end is on top. Bader's charges are left out where their basins were doubtful, and on a slab with covalent bonds between like atoms, where their signs can mislead. Hirshfeld's are on another scale, and are usually several times smaller. ", "in_order": [{"state": "the surface before the step", "is": "a minimum", "lengths_Å": {"Ge49–Ge52": 2.51}, "stiff_vibrations_per_cm": [2065], "bonded_neighbours_Å": {"Ge49": "F80 1.77, Ge41 2.45, Ge42 2.45, Ge52 2.51", "Ge52": "H75 1.54, Ge45 2.45, Ge44 2.45, Ge49 2.51"}, "hirshfeld_charges_e": {"Ge49": 0.18, "Ge52": 0.06}, "gap_eV": {"r²SCAN+rVV10": 1.39, "HSE06-D3(BJ)": 1.75}, "band_edges_from_the_vacuum_eV": {"r²SCAN+rVV10": {"highest_filled": -5.22, "lowest_empty": -3.83}, "HSE06-D3(BJ)": {"highest_filled": -5.41, "lowest_empty": -3.66}}, "dipole_e_Å": -0.24}, {"state": "the arriving gas", "is": "a molecule of F₂", "lengths_Å": {"F81–F82": 1.4}, "bonded_neighbours_Å": {"F81": "F82 1.40", "F82": "F81 1.40"}, "hirshfeld_charges_e": {"F81": 0.0, "F82": 0.0}, "homo_lumo_gap_eV": {"r²SCAN+rVV10": 4.66, "HSE06-D3(BJ)": 7.13}}, {"state": "the surface after the step", "is": "a minimum", "energy_eV": -6.67, "lengths_Å": {"Ge49–F81": 1.74, "Ge52–F82": 1.79, "F81–F82": 2.58, "Ge49–Ge52": 4.13}, "stiff_vibrations_per_cm": [2057], "bonded_neighbours_Å": {"Ge49": "F81 1.74, F80 1.80, Ge42 2.45, Ge41 2.45", "Ge52": "H75 1.54, F82 1.79, Ge45 2.43, Ge44 2.43", "F81": "Ge49 1.74", "F82": "Ge52 1.79"}, "hirshfeld_charges_e": {"Ge49": 0.33, "Ge52": 0.24, "F81": -0.25, "F82": -0.21}, "gap_eV": {"r²SCAN+rVV10": 1.47, "HSE06-D3(BJ)": 1.84}, "band_edges_from_the_vacuum_eV": {"r²SCAN+rVV10": {"highest_filled": -5.33, "lowest_empty": -3.86}, "HSE06-D3(BJ)": {"highest_filled": -5.54, "lowest_empty": -3.7}}, "dipole_e_Å": -0.33}]}, "structures": {"about": "Positions in Å of the reacting groups and the atoms that hold them, with the vacuum along +z. The minima and saddles are r²SCAN+rVV10's. The slab is periodic in its plane, so two bonded atoms may be printed a cell apart.", "the surface before the step": "Ge41 4.29 4.15 14.03; Ge42 7.16 7.02 14.03; Ge44 6.99 1.49 14.03; Ge45 9.82 4.32 14.03; Ge49 6.20 5.11 15.23; Ge52 7.98 3.34 15.29; H75 8.33 2.99 16.75; F80 5.77 5.54 16.88", "the surface after the step": "Ge41 4.25 4.13 14.04; Ge42 7.19 7.06 14.04; Ge44 7.00 1.40 13.99; Ge45 9.92 4.32 13.99; Ge49 5.53 5.78 15.31; Ge52 8.45 2.87 15.27; H75 9.08 2.24 16.53; F80 4.26 7.05 15.31; F81 5.62 5.69 17.05; F82 7.28 4.04 15.96"}, "run_times": ["r²SCAN+rVV10 relaxation in VASP, with the learned potential PET-MAD choosing the steps (80 atoms): 592 s on 16 vCPUs (AMD EPYC).", "r²SCAN+rVV10 single point in VASP, after a rough start in RPBE, 8 runs (80 to 82 atoms): 241 to 7,853 s each on 32 vCPUs (AMD EPYC, Intel Xeon).", "search for the step's paths with the learned potential PET-MAD and D3(BJ), 2 runs (82 atoms): 654 to 4,420 s each on 16 vCPUs (AMD EPYC).", "starts for a second search with the learned potential PET-MAD and D3(BJ), 2 runs (82 atoms): 182 to 275 s each on 8 vCPUs (AMD EPYC).", "searches for saddles and their ends with a learned potential, and not DFT, 2 runs (82 atoms): 65 to 243 s each on one shared H100.", "r²SCAN+rVV10 relaxation in VASP, with the learned potential PET-MAD choosing the steps, 5 runs (80 to 82 atoms): 379 to 1,348 s each on 32 vCPUs (AMD EPYC).", "r²SCAN+rVV10 relaxation of a molecule in VASP, with the learned potential PET-MAD choosing the steps (2 atoms): 123 s on 8 vCPUs (AMD EPYC).", "r²SCAN+rVV10 single point of a molecule in VASP, after a rough start in RPBE (2 atoms): 95 s on 8 vCPUs (AMD EPYC).", "r²SCAN+rVV10 search for saddles and their ends in VASP, with the learned potential PET-MAD choosing the steps, 2 runs (82 atoms): 14,124 to 29,183 s each on 32 vCPUs (AMD EPYC, Intel Xeon).", "search for the lowest product with the learned potential PET-MAD and D3(BJ) (82 atoms): 193 s on 16 vCPUs (AMD EPYC).", "rev-vdW-DF2 single point of a molecule in VASP, after a rough start in RPBE (2 atoms): 82 s on 8 vCPUs (AMD EPYC).", "RPBE single point of a molecule in VASP, after a rough start in RPBE (2 atoms): 48 s on 8 vCPUs (AMD EPYC).", "HSE06-D3(BJ) single point of a molecule in VASP, after a rough start in RPBE (2 atoms): 30 s on 8 vCPUs (AMD EPYC).", "rev-vdW-DF2 single point in VASP, after a rough start in RPBE, 4 runs (80 to 82 atoms): 276 to 7,867 s each on 16 vCPUs (AMD EPYC, Intel Xeon).", "RPBE single point in VASP, after a rough start in RPBE, 4 runs (80 to 82 atoms): 238 to 2,652 s each on 16 vCPUs (AMD EPYC, Intel Xeon).", "HSE06-D3(BJ) single point in VASP, after a rough start in RPBE, 4 runs (80 to 82 atoms): 442 to 4,790 s each on 32 vCPUs (AMD EPYC, Intel Xeon).", "r²SCAN+rVV10 force constants by finite differences in VASP, 5 runs (80 to 82 atoms): 3,720 to 18,525 s each on 32 vCPUs (AMD EPYC, Intel Xeon).", "r²SCAN+rVV10 force constants by finite differences in VASP (2 atoms): 323 s on 8 vCPUs (AMD EPYC).", "search for open lines to the bond with the learned potential PET-MAD and D3(BJ) (82 atoms): 794 s on 16 vCPUs (AMD EPYC).", "r²SCAN+rVV10 search for a direct attack in VASP, with the learned potential PET-MAD choosing the steps (82 atoms): 38,635 s on 32 vCPUs (AMD EPYC).", "search for an intact product with the learned potential PET-MAD and D3(BJ) (82 atoms): 169 s on 16 vCPUs (Intel Xeon)."]}